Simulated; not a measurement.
{"film": "amorphous In–Ga–Zn oxide (In:Ga:Zn = 2:1:1)", "defect": "an added H₂ molecule", "series": "H₂ molecules in amorphous In–Ga–Zn oxide (In:Ga:Zn = 2:1:1), from site to site", "method": "Plane-wave PAW DFT in our DFT code, at the one k-point (¼, ¼, ¼) and at the film's own fixed lattice. r²SCAN found the structures, with the middle of a smooth cutoff at 330 eV in the searches and then at 540 eV. HSE06, DD-PBE0 and HISS are single points at those structures, at 510 eV. DD-PBE0 has 1/ε∞ = 0.267 of exact exchange, by the film's calculated ε∞, and HISS is a double range-separated hybrid. An even number of electrons was relaxed without spin, and then tested for a lower magnetic state in r²SCAN, but in the hybrids only at saddles with a narrow gap. \"HSE06, relaxed\" is no single point, but has each structure converged again in HSE06. At each charge DFT relaxed starting structures about the site, and for a full shell that stayed there a learned potential proposed more. The lowest form at the site was taken, which needn't be the lowest in the cell. Where hops were searched, it then settled, step by step, into any lower minimum that it reaches with its electrons kept, either over less than 0.2 eV or, if that minimum is no hop away, by a way no higher than its lowest hop. Values are for the settled form unless they say otherwise. Only intact H₂ was searched, and a split pair may lie lower. Its turning is treated as a harmonic vibration, which is crude in a wide void. A formation energy has the Fermi level at the conduction edge, counts O from ½O₂ and H from ½H₂ at rest, and has Kumagai and Oba's correction for a charge's images. A level (q/q′) is the Fermi level at which those charges tie. Levels are counted from the same method's conduction edge in the perfect cell, with its atoms at rest, so a negative one is in the gap and a positive one in the band. That edge is at Γ, from a 2×2×2 mesh. Electrons that spread over more than a quarter of the atoms are the band's, and give no value. Atoms' shares and charges, lengths and harmonic wavenumbers are r²SCAN's. A free energy adds the ideal gas and three modes for each atom that comes or goes, and no other change in the film's vibrations or edges. To see whether the glass itself had relaxed, each full shell's form was undone, with any missing O put back in the best of up to 25 holes. A form one hop away wasn't, and may include such a gain. It's the end of one of the lowest few hops, and others may end lower. In, Ga and Zn count as bonded to O within 2.65, 2.35 and 2.5 Å, and to H within 2.45, 2.2 and 2.25. A bond to O is broken or made if it passes that by 0.15 Å on both sides. Coordinates are in Å from the O, the vacant site, the H or the middle of two H.", "film's_making": "The film is modelled by 8 cubic, periodic and stoichiometric cells of 171 atoms, with no surface and no hydrogen of their own. A learned potential cooled each from a melt, at 10 K/ps from 1,900 to 700 K, at no pressure. r²SCAN relaxed the cells to zero pressure, though a cube keeps a shear stress of about 1 GPa, and aged them: it put a vacancy (neutral, and +2) or a proton at each O, or a hydride beside each metal atom, relaxed, undid that and relaxed again, and kept any form that was over 0.04 eV lower with no O–O or metal–metal bond. A wider search can still find lower ones. A sputtered or ALD film isn't made so, and its structure may differ.", "known_errors": "At 34 sites r²SCAN's search was repeated with twice the effort and another seed. Of their 60 forms, 49 kept their energy within 0.05 eV. Seven came out lower, by up to 0.4 eV (about 30% of r²SCAN's gap), and four higher, by up to 0.75. Forms in five compositions were relaxed again in cells eight times as large, in r²SCAN at the lower cutoff and with no new search. Some bare vacancies then gave their electrons to the band, and fell by 0.4 to 1.5 eV (30% of r²SCAN's gap or more), so the small cell can hold forms that a film wouldn't. They were all three neutral ones whose filled level lay within 0.3 eV of the conduction edge, three of 13 from there to 0.7, and seven of nine at +1 within 0.6, but none of 13 deeper forms. With electrons kept at the defect, 39 levels moved by 0.05 eV (root mean square; 4% of that gap), and 81 formation energies by 0.06, but 20 others, in which more than five atoms move over 0.5 Å, by 0.18 (15%). At the same structures, 16 r²SCAN levels differed in VASP by 0.04 eV, and 40 formation energies by 0.07 (root mean squares; 3 and 5% of the gap). From each method's conduction edge, 29 levels lay on average 0.57 eV higher in r²SCAN than in the RPA with G₀W₀'s edge, and 0.40 higher in HSE06 (19 and 14% of G₀W₀'s gap). DD-PBE0's and HISS's differed from the RPA's by 2 and 5% of it (root mean squares), though their gaps are 17% wider.", "lab_check": "We found no measured energy of H₂ in such a film, so that is unchecked. In crystalline ZnO, r²SCAN's harmonic H–H stretch was 1.4% under the one that measured lines imply.", "cell": {"atoms": "In36 Ga18 Zn18 O99", "side_Å": 12.94, "film's_density_g/cm³": 6.1}, "site": "cell 8, site 95, an O that was chosen beside its cell's widest void", "cell's_gap_eV": {"r²SCAN": 1.18, "HSE06": 2.25, "DD-PBE0": 3.1, "HISS": 3.16, "HSE06, relaxed": 2.33}, "charges": [{"charge": "0", "starting_structures": "33", "hydrogen_is": "H₂", "hydrogen": [{"nearest_O_Å": 2.437, "other_H_Å": 0.751, "Bader_charge_e": -0.02}, {"nearest_O_Å": 2.535, "other_H_Å": 0.751, "Bader_charge_e": 0.02}], "from_the_chosen_site_Å": 2.8, "film's_change": {"furthest_move": "O by 0.07 Å"}, "atoms_within_3.5_Å_xyz": "H -0.22 0.26 -0.15; H 0.22 -0.26 0.15; Zn 1.70 0.22 -1.87; O -2.50 1.12 0.01; O 0.03 -2.76 0.56; O 2.71 1.29 -0.62; Zn 1.33 2.83 -0.05; O 2.00 -1.72 -1.77; O -1.41 -1.53 -2.44; O 0.03 -1.17 3.00; O 0.32 0.74 -3.17; O 1.69 2.23 1.76; Zn -1.66 2.87 0.46; Ga -3.32 -0.48 0.68; O -0.27 3.33 -0.96", "H's_wavenumbers_cm⁻¹": [4262, 456, 378, 331, 217, 181], "formation_energy_eV": {"r²SCAN": -0.06, "HSE06": 0.02, "DD-PBE0": 0.02, "HISS": -0.02, "HSE06, relaxed": 0.02}, "to_add_for_a_free_energy_eV": {"for its H, against 0.05 bar of H₂": {"100 °C": 0.53, "250 °C": 0.72, "400 °C": 0.91}}}], "note_on_the_runs": "A run of rough relaxations has up to four, with the time of all and the steps of the longest.", "run_times": ["rough r²SCAN relaxations of a search, in our DFT code, 11 runs (171 to 173 atoms): 51 to 727 s each on 8 vCPUs (AMD EPYC).", "relaxations with a learned potential, and not DFT (173 atoms): 7 s on one shared H100.", "r²SCAN relaxation and single point, in our DFT code, 2 runs (171 to 173 atoms): 231 to 240 s each on 8 vCPUs (AMD EPYC).", "single points in HSE06, DD-PBE0, HISS, with the search for lower states, in our DFT code, 2 runs (171 to 173 atoms): 50 to 53 s each on one H200.", "HSE06 relaxation and single point, in our DFT code, 2 runs (171 to 173 atoms): 28 to 29 s each on one H200.", "r²SCAN force constants by finite differences, in our DFT code (173 atoms): 364 s on 8 vCPUs (AMD EPYC).", "the molecule H₂ in each method, in our DFT code (2 atoms): 179 s on 8 vCPUs (AMD EPYC).", "single points in r²SCAN, HSE06, DD-PBE0, HISS, with the search for lower states, in our DFT code (171 atoms): 142 s on one H100.", "single points in HSE06, with the search for lower states, in our DFT code (171 atoms): 44 s on one H200."]}